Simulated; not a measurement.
{"formula": "Ba3Ge6O9N4", "space_group": "P3", "property": "Seebeck coefficient against doping and temperature", "of": {"carriers": "holes"}, "method": {"name": "Boltzmann equation at a constant relaxation time, on HSE06's bands with spin–orbit coupling, as our own script fitted them to its levels and r²SCAN's", "program": "The DFT code and BoltzTraP2 26.3.1", "known_error": "In our only tests with gaps over 1 eV in r²SCAN, on three oxides and TiCoSb, whose gaps reach 2.2 eV, it fell short of all 14 measured coefficients, typically by a third."}, "notes": ["BoltzTraP2 interpolated the bands from 46 k-points that symmetry leaves distinct, and misses further points near the edges by about 1 meV.", "Each mass is that of one parabolic band with as many holes and the same conductivity or Seebeck coefficient.", "The values without an axis are for grains of all orientations side by side.", "While one sign of carrier conducts, the coefficient depends on how the relaxation time changes with energy, and not on its length. The second set of values has scattering in proportion to the density of states, which in doped crystals missed measurements by more, nearly always falling short, and sometimes had the wrong sign.", "Doping only moves the Fermi level in the static crystal's bands, which is crude at 10²¹ per cm³. Phonon drag and polarons are left out, and whether the crystal can be so doped or so heated isn't calculated.", "The remaining notes are on the crystal's structure and ground state.", "The gap in r²SCAN is typically 20 to 30% too narrow, by our tests."], "caution": "Some of these results are doubtful; see the notes after them.", "values": {"net_doping_per_cm3": [1e+18, 1e+19, 1e+20, 1e+21], "seebeck_coefficient_microvolt_per_K": {"300 K": [767, 568, 369, 166], "600 K": [793, 594, 395, 192], "900 K": [806, 607, 409, 205]}, "seebeck_coefficient_with_scattering_by_density_of_states_microvolt_per_K": {"300 K": [759, 561, 363, 165], "600 K": [799, 600, 402, 200], "900 K": [831, 632, 434, 235]}, "seebeck_coefficient_by_axis_microvolt_per_K": {"a": {"300 K": [769, 570, 371, 166], "600 K": [790, 591, 392, 188], "900 K": [800, 602, 403, 199]}, "c": {"300 K": [761, 562, 364, 166], "600 K": [801, 603, 404, 203], "900 K": [819, 621, 422, 220]}}, "conductivity_over_relaxation_time_1e18_per_ohm_m_s": {"300 K": [0.0023, 0.023, 0.23, 2.0], "600 K": [0.0014, 0.014, 0.14, 1.2], "900 K": [0.00097, 0.0097, 0.096, 0.89]}, "conductivity_over_relaxation_time_by_axis_1e18_per_ohm_m_s": {"a": {"300 K": [0.0025, 0.025, 0.25, 2.2], "600 K": [0.0015, 0.015, 0.15, 1.3], "900 K": [0.001, 0.01, 0.1, 0.93]}, "c": {"300 K": [0.0019, 0.019, 0.18, 1.6], "600 K": [0.0012, 0.012, 0.11, 1.1], "900 K": [0.00086, 0.0086, 0.085, 0.8]}}, "fermi_level_below_the_valence_band_top_eV": {"300 K": [-0.19, -0.13, -0.07, 0.0], "600 K": [-0.42, -0.3, -0.18, -0.05], "900 K": [-0.65, -0.47, -0.29, -0.11]}, "conductivity_mass_in_electron_masses": {"300 K": [12, 12, 12, 14], "600 K": [20, 20, 21, 23], "900 K": [29, 29, 29, 32]}, "seebeck_mass_in_electron_masses": {"300 K": [8.3, 8.3, 8.2, 7.1], "600 K": [5.1, 5.1, 5.0, 4.5], "900 K": [3.7, 3.7, 3.7, 3.4]}, "highest_power_factor_over_relaxation_time_1e10_W_per_m_K2_s": {"300 K": 5.8, "600 K": 4.6, "900 K": 3.7}, "doping_at_that_power_factor_per_cm3": {"300 K": 7e+20, "600 K": 9e+20, "900 K": 1e+21}, "seebeck_coefficient_at_that_power_factor_microvolt_per_K": {"300 K": 194, "600 K": 202, "900 K": 205}, "gap_of_these_bands_eV": 4.76}, "structure": {"cell": {"a": 7.54, "c": 6.974}, "sites": [["Ba", "1a", 0, 0, 0], ["Ba", "1b", "1/3", "2/3", 0.1364], ["Ba", "1c", "2/3", "1/3", 0.1728], ["Ge", "3d", 0.037, 0.7818, 0.4745], ["Ge", "3d", 0.4456, 0.0672, 0.6996], ["O", "3d", 0.0043, 0.3745, 0.9327], ["O", "3d", 0.1165, 0.42, 0.5178], ["O", "3d", 0.2935, 0.2886, 0.2378], ["N", "1a", 0, 0, 0.5334], ["N", "3d", 0.4197, 0.2936, 0.6432]], "relaxed_in": "r²SCAN", "starting_structure": "a guess, made by putting other elements into another crystal's structure, and relaxing or resizing it with learned potentials"}, "ground_state": {"method": "r²SCAN", "program": "dft", "energy_above_hull_meV_per_atom": 1, "magnetic_order": "none"}, "notes_on_the_results": {"notes": ["The holes are so heavy that they may hop rather than move in bands, which the calculation assumes.", "The bands are r²SCAN's, corrected by a fit to HSE06's own levels at 34 k-points. Near the edges the fit misses a point that is left out of it by about 1 meV, on average.", "The bands have a gap of 4.76 eV, against a gap of 3.73 eV in r²SCAN with spin–orbit coupling.", "Within 0.3 eV of their top, the valence bands have maxima at M (one valley) and at a point near k = (0.33, 0.33, 0.27) (2 valleys, 0.04 eV lower). Here k is in the reciprocal axes of the conventional cell. Valleys with a barrier of under 15 meV between them count as one.", "The highest power factor is sought among the dopings of 10¹⁷ to 10²¹ per cm³ that give the coefficient the carriers' own sign, and leave the Fermi level within 0.5 eV of the gap. At 900 K it is still rising at one of those limits."]}, "run_times": {"this_property": ["r²SCAN+SOC single point with band energies, 4 runs (22 atoms, 36 k-points): from 11 s (bands at 4 k-points) to 85 s (bands at 49 k-points) on 16 vCPUs, summing to 2.8 min.", "Gaussian-process model of a hybrid's correction to the bands, 3 runs: 1 to 2 s each on 4 vCPUs (Intel Xeon), summing to 4 s.", "HSE06+SOC single point with band energies, 3 runs (22 atoms, 12 k-points, light settings): from 2.8 min (bands at 9 k-points) to 6.5 min (bands at 12 k-points) on 32 vCPUs, summing to 14 min.", "BoltzTraP2, band interpolation and Boltzmann transport (22 atoms, 26 bands, 46 irreducible k-points): 8 s on 4 vCPUs (Intel Xeon).", "BoltzTraP2, band interpolation and search for valleys (22 atoms, 26 bands, 46 irreducible k-points): 3 s on 4 vCPUs (Intel Xeon).", "Together these used 8.0 vCPU-hours."]}}